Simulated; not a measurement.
{"subject": "A step of wet etching: the Si–O bond of SiF₃–OSi(OSiH₃)₃, attacked in water by water, helped by H₃PO₄, with 3 further water molecules", "context": "The cluster is a free molecule that stands for one site of SiO₂, with no lattice to hold it. The etchant is met in hot phosphoric acid. Clusters and etchants are crossed systematically, so this needn't be a workable etch, and one step's rate isn't a film's etch rate.", "cluster_smiles": "F[Si:1](F)(F)[O:2][Si](O[SiH3])(O[SiH3])O[SiH3]", "etchant_smiles": "[OH2:3].OP(O)(O)=O", "numbered_atoms": "1 is the centre, 2 leaves it, and 3 or an atom like it attacks. Protons on N, O, S and halogens are free to move, so the names are of the starting forms.", "total_charge": 0, "method": {"search": "A learned potential (OrbMol-v2), with a correction for the solvent that we fitted to DFT, searched at random for the complexes, intermediates and saddles, with protons passing directly or by way of the other molecules. It kept only paths on which the named etchant breaks the named bond, though a water may bind the centre too, and which leave the cluster's other bonds whole. So an attack by another of the molecules, on another bond or on a capping group may be faster. Most of that search ran on a quicker network that we taught to copy the potential, which then refined the lowest. All structures are closed shells, so no path by way of radicals, or of the solid's own electrons and holes, was searched.", "structures_and_vibrations": "B3LYP-D4 in PySCF, in a C-PCM continuum of water with SMD's radii (but at least 2 Å for metals), then converged the lowest candidates, followed each saddle downhill to both its ends by relaxations in short steps, and gave the vibrations, by differences of its forces. Its basis is def2-SVP on H to F, and def2-TZVP on heavier atoms without the main groups' f functions, with diffuse functions on N, chalcogens and halogens. Every structure, vibration and energy here is from DFT or beyond. ", "energies": "Final energies are single points by PySCF, in the def2-TZVPD basis with density fitting, in SMD's continuum of water at 25 °C, with SMD18's radii for Br and I and at least 2 Å for each metal. Elements past Kr have def2's scalar-relativistic core potentials, and there is no other relativity, no spin–orbit coupling and no counterpoise correction. The second continuum is C-PCM, with 1.2 times the van der Waals radii (1.32 Å for H, and at least 2.4 Å for metals) and no surface tensions. The values in a vacuum are on the same structures. There most ions with two or more negative charges don't bind their last electrons, which only the basis holds in. CCSD(T) is a composite estimate of its basis limit in a vacuum, with ωB97M-V's solvation energy added: Hartree–Fock in quadruple zeta, MP2's correlation extrapolated from triple and quadruple zeta (both by PySCF), and Psi4's DLPNO-CCSD(T) less its local MP2 in triple zeta, with its normal cut-offs, but for a tight one on pairs and looser ones on triples. The bases are jun-cc-pV(n+d)Z for H, B to F and Al to Cl, cc-pwCVnZ for the d block, and aug-cc-pwCVnZ less its highest diffuse shell for the heavier p block, with core potentials from Cu on. The d block's outer cores and the heavier p block's d shells are correlated, and other cores are frozen. On 14 small reactions of ours, the local approximation was 0.014 eV (0.6% of their mean size) from canonical CCSD(T) on average, and at most 0.04 eV (3%), and bound every complex a little too weakly.", "charges_and_bond_orders": "Charges, Wiberg's bond orders (both in intrinsic atomic orbitals) and frontier levels are ωB97M-V's in SMD. Atoms are numbered by their lines in that point's own structure, and angles are in degrees.", "free_energies": "A free energy adds to each method's energy the zero-point and thermal terms of a rigid rotor and harmonic oscillator, with Grimme's free-rotor entropy for soft modes, at 1 mol/L. Each state is the lowest arrangement that was found for it, with no symmetry number or entropy of conformers, so values are for one bond. Changes of conformer and of hydrogen bonds, the moves of protons away from an intermediate's centre or within the reactants' and products' complexes, and a metal's uptake of water are all taken to be fast.", "barriers_and_rates": "The barrier is the largest rise in free energy along the path, from the separate reactants, their complex, or any intermediate that is reached before that rise's top. B3LYP-D4, with estimated thermal terms, judges which minima off the path are so reached. But where such a minimum seemed deep enough to raise the barrier, and its way in lay within about 30 kJ/mol of that top, ωB97M-V at 25 °C settles it for all methods. Every method's barrier is along the path that is lowest by ωB97M-V, which needn't be its own lowest. Rates are Eyring's, with no tunnelling or recrossing. The continuum is that of pure water at 25 °C at every temperature, which is a rough stand-in for a hot or concentrated bath, and its own entropy is counted in the energy. Bringing molecules together costs a gas's entropy here, so a barrier from the separate reactants probably grows too fast with temperature, by roughly 15 kJ/mol in 100 K, and these rates give no reliable activation energy."}, "known_errors": "These calculations missed their check against measurements, in every method. On 31 measured rates of molecules in water, ωB97M-V's barriers are 13 kJ/mol (17%) off on average, which is over a hundredfold in rate. It orders 49 of 53 clearly different pairs of molecules' rates rightly, but its differences are about as far off as the measured ones are large. Against 19 etch rates of Si, Ge and their compounds, each taken as one site's barrier, it's 27 kJ/mol (30%) off, and orders only 16 of 21 clear pairs rightly, so it doesn't predict selectivities. Its 22 activation energies are 30 kJ/mol (51%) too low on average. No molecule tested an oxidation, fluoride's attack on Si, or any bond of Si or Ge but Si–O, and nothing tested HfO₂, ZrO₂, a low-k film or any III–V compound but AlN. For Si–O bonds, ωB97M-V's barriers are 13 kJ/mol (19%) too high on average for four methylsiloxanes with H₃O⁺ and OH⁻, but 30 (30%) too low against six etch rates of silica. Water's own path also runs in such a bath, so a barrier above water's doesn't mean that this etchant slows the step. In our own tests, three new searches in place of the one, with an earlier and less thorough way of following them up, moved 102 barriers by 4 kJ/mol (6%) on average, 13 of them by over 10, and by at most 26. Converging and vibrating the structures again in a triple-zeta basis on every atom moved 21 smaller cases' barriers by 1.2 kJ/mol (1.4%) on average, and by at most 4. The forces leave out the grid's response. Adding it, on a finer grid, moved 34 structures' free energies by 0.3 kJ/mol on average (0.4% of a typical barrier), and by at most 3.", "separate_reactants": {"about": "The zero of every level is the cluster alone at 1 mol/L, and the etchant together with its waters at 1 mol/L, each in the continuum.", "cluster": {"centre": "Si2", "centre's_charge": 2.15, "centre's_neighbours": [{"atoms": "Si2–O5", "group": "O(Si), which leaves", "length_ang": 1.575, "bond_order": 0.79, "charge": -1.02, "hydrogen_bonds_accepted": 0}, {"atoms": "Si2–F1", "group": "F", "length_ang": 1.583, "bond_order": 0.67, "charge": -0.56, "hydrogen_bonds_accepted": 0, "angle_from_the_leaving_atom": 112}, {"atoms": "Si2–F3", "group": "F", "length_ang": 1.584, "bond_order": 0.66, "charge": -0.56, "hydrogen_bonds_accepted": 0, "angle_from_the_leaving_atom": 112}, {"atoms": "Si2–F4", "group": "F", "length_ang": 1.583, "bond_order": 0.67, "charge": -0.56, "hydrogen_bonds_accepted": 0, "angle_from_the_leaving_atom": 112}], "highest_filled_eV": -11.067, "lowest_empty_eV": 0.544}, "etchant_with_its_waters": {"molecules": "H₃PO₄ + 4 H₂O", "highest_filled_eV": -11.133}}, "mechanism": "associative: the centre takes a new group, and the bond breaks afterwards", "lowest_path_found": [{"point": "the reactants' complex", "molecules": "Si₅H₉O₄F₃ + H₃PO₄ + 4 H₂O", "free_energy_at_25_C_kJ_per_mol": {"ωB97M-V": 18.3, "PBE0-D3(BJ)": 20.1, "r²SCAN-D4": 14.5, "LC-ωPBE-D3(BJ)": 18.7, "ωB97M-V in C-PCM": 20.6}, "energy_without_thermal_terms_by_ωB97M-V_kJ_per_mol": -49.7, "centre": "Si2", "centre's_charge": 2.11, "centre's_neighbours": [{"atoms": "Si2–O5", "group": "O(Si), which leaves", "length_ang": 1.59, "bond_order": 0.77, "charge": -1.01, "hydrogen_bonds_accepted": 0}, {"atoms": "Si2–F1", "group": "F", "length_ang": 1.586, "bond_order": 0.66, "charge": -0.56, "hydrogen_bonds_accepted": 0, "angle_from_the_leaving_atom": 118}, {"atoms": "Si2–F3", "group": "F", "length_ang": 1.605, "bond_order": 0.63, "charge": -0.59, "hydrogen_bonds_accepted": 0, "angle_from_the_leaving_atom": 104}, {"atoms": "Si2–F4", "group": "F", "length_ang": 1.592, "bond_order": 0.65, "charge": -0.56, "hydrogen_bonds_accepted": 0, "angle_from_the_leaving_atom": 117}], "imaginary_modes_counted_as_real_per_cm": ["21i"]}, {"point": "held point 1", "what": "No lower saddle was found for this part, in which Si2–O20 forms. In its place this is the structure relaxed with Si2–O20 held apart, from which DFT falls to the bonded side when it's let go.", "force_left_on_that_bond_eV_per_ang": 0.02, "free_energy_at_25_C_kJ_per_mol": {"ωB97M-V": 26.3, "PBE0-D3(BJ)": 33.0, "r²SCAN-D4": 27.6, "LC-ωPBE-D3(BJ)": 27.6, "ωB97M-V in C-PCM": 39.8}, "energy_without_thermal_terms_by_ωB97M-V_kJ_per_mol": -39.8, "centre": "Si2", "centre's_charge": 2.13, "centre's_neighbours": [{"atoms": "Si2–O5", "group": "O(Si), which leaves", "length_ang": 1.581, "bond_order": 0.78, "charge": -1.01, "hydrogen_bonds_accepted": 0}, {"atoms": "Si2–F1", "group": "F", "length_ang": 1.578, "bond_order": 0.67, "charge": -0.56, "hydrogen_bonds_accepted": 0, "angle_from_the_leaving_atom": 115}, {"atoms": "Si2–F3", "group": "F", "length_ang": 1.587, "bond_order": 0.66, "charge": -0.56, "hydrogen_bonds_accepted": 0, "angle_from_the_leaving_atom": 111}, {"atoms": "Si2–F4", "group": "F", "length_ang": 1.586, "bond_order": 0.66, "charge": -0.56, "hydrogen_bonds_accepted": 0, "angle_from_the_leaving_atom": 112}, {"atoms": "Si2–O20", "group": "OH₂", "length_ang": 3.369, "bond_order": 0, "charge": -0.83, "hydrogen_bonds_accepted": 0, "angle_from_the_leaving_atom": 68}]}, {"point": "intermediate 1", "what": "an adduct", "molecules": "Si₅H₁₁O₅F₃ + H₃PO₄ + 3 H₂O", "free_energy_at_25_C_kJ_per_mol": {"ωB97M-V": 4.3, "PBE0-D3(BJ)": 6.7, "r²SCAN-D4": 2.3, "LC-ωPBE-D3(BJ)": 1.6, "ωB97M-V in C-PCM": 11.7}, "energy_without_thermal_terms_by_ωB97M-V_kJ_per_mol": -72.1, "centre": "Si2", "centre's_charge": 2.03, "centre's_neighbours": [{"atoms": "Si2–O5", "group": "O(Si), which leaves", "length_ang": 1.639, "bond_order": 0.69, "charge": -1.02, "hydrogen_bonds_accepted": 0}, {"atoms": "Si2–F1", "group": "F", "length_ang": 1.622, "bond_order": 0.61, "charge": -0.59, "hydrogen_bonds_accepted": 0, "angle_from_the_leaving_atom": 120}, {"atoms": "Si2–F3", "group": "F", "length_ang": 1.633, "bond_order": 0.59, "charge": -0.58, "hydrogen_bonds_accepted": 1, "angle_from_the_leaving_atom": 119}, {"atoms": "Si2–F4", "group": "F", "length_ang": 1.678, "bond_order": 0.54, "charge": -0.61, "hydrogen_bonds_accepted": 0, "angle_from_the_leaving_atom": 94}, {"atoms": "Si2–O13", "group": "OH₂", "length_ang": 1.828, "bond_order": 0.46, "charge": -0.73, "hydrogen_bonds_accepted": 0, "angle_from_the_leaving_atom": 91}]}, {"point": "saddle 1", "what": "Between the two ends of its descents, H31 moves from O13 to O19.", "unstable_mode_per_cm": "312i", "that_mode_mostly_changes": ["O13–H31", "O19–H31"], "free_energy_at_25_C_kJ_per_mol": {"ωB97M-V": 16.1, "PBE0-D3(BJ)": 11.6, "r²SCAN-D4": 5.5, "LC-ωPBE-D3(BJ)": 9.8, "ωB97M-V in C-PCM": 31.5}, "energy_without_thermal_terms_by_ωB97M-V_kJ_per_mol": -61.7, "centre": "Si2", "centre's_charge": 2.02, "centre's_neighbours": [{"atoms": "Si2–O5", "group": "O(Si), which leaves", "length_ang": 1.648, "bond_order": 0.67, "charge": -1.01, "hydrogen_bonds_accepted": 0}, {"atoms": "Si2–F1", "group": "F", "length_ang": 1.689, "bond_order": 0.52, "charge": -0.63, "hydrogen_bonds_accepted": 0, "angle_from_the_leaving_atom": 94}, {"atoms": "Si2–F3", "group": "F", "length_ang": 1.713, "bond_order": 0.49, "charge": -0.61, "hydrogen_bonds_accepted": 1, "angle_from_the_leaving_atom": 91}, {"atoms": "Si2–F4", "group": "F", "length_ang": 1.634, "bond_order": 0.61, "charge": -0.59, "hydrogen_bonds_accepted": 0, "angle_from_the_leaving_atom": 119}, {"atoms": "Si2–O13", "group": "OH", "length_ang": 1.689, "bond_order": 0.63, "charge": -0.81, "hydrogen_bonds_accepted": 1, "angle_from_the_leaving_atom": 118}], "other_changing_bonds": [{"atoms": "O13–H31", "length_ang": 1.252, "bond_order": 0.37}, {"atoms": "O19–H31", "length_ang": 1.164, "bond_order": 0.46}]}, {"point": "intermediate 2", "what": "an adduct", "molecules": "Si₅H₁₀O₅F₃⁻ + H₄PO₄⁺ + 3 H₂O", "free_energy_at_25_C_kJ_per_mol": {"ωB97M-V": 0.5, "PBE0-D3(BJ)": 1.9, "r²SCAN-D4": -5.6, "LC-ωPBE-D3(BJ)": -3.8, "ωB97M-V in C-PCM": 14.8}, "energy_without_thermal_terms_by_ωB97M-V_kJ_per_mol": -80.0, "centre": "Si2", "centre's_charge": 2.0, "centre's_neighbours": [{"atoms": "Si2–O5", "group": "O(Si), which leaves", "length_ang": 1.655, "bond_order": 0.67, "charge": -1.02, "hydrogen_bonds_accepted": 0}, {"atoms": "Si2–F1", "group": "F", "length_ang": 1.714, "bond_order": 0.49, "charge": -0.62, "hydrogen_bonds_accepted": 0, "angle_from_the_leaving_atom": 92}, {"atoms": "Si2–F3", "group": "F", "length_ang": 1.706, "bond_order": 0.49, "charge": -0.61, "hydrogen_bonds_accepted": 1, "angle_from_the_leaving_atom": 92}, {"atoms": "Si2–F4", "group": "F", "length_ang": 1.633, "bond_order": 0.61, "charge": -0.59, "hydrogen_bonds_accepted": 0, "angle_from_the_leaving_atom": 119}, {"atoms": "Si2–O13", "group": "OH", "length_ang": 1.684, "bond_order": 0.66, "charge": -0.85, "hydrogen_bonds_accepted": 1, "angle_from_the_leaving_atom": 119}]}, {"point": "saddle 2", "what": "Between the two ends of its descents, H34 moves from O16 to O5 and H35 moves from O19 to O17.", "unstable_mode_per_cm": "510i", "that_mode_mostly_changes": ["O16–H34", "O5–H34"], "free_energy_at_25_C_kJ_per_mol": {"ωB97M-V": 23.7, "PBE0-D3(BJ)": 23.2, "r²SCAN-D4": 13.9, "LC-ωPBE-D3(BJ)": 17.6, "ωB97M-V in C-PCM": 29.1}, "energy_without_thermal_terms_by_ωB97M-V_kJ_per_mol": -38.6, "note": "By ωB97M-V, with the thermal terms, it lies under a neighbouring minimum, and so is no barrier from that side.", "centre": "Si2", "centre's_charge": 2.02, "centre's_neighbours": [{"atoms": "Si2–O5", "group": "OH(Si), which leaves", "length_ang": 1.828, "bond_order": 0.45, "charge": -0.91, "hydrogen_bonds_accepted": 0}, {"atoms": "Si2–F1", "group": "F", "length_ang": 1.639, "bond_order": 0.58, "charge": -0.57, "hydrogen_bonds_accepted": 0, "angle_from_the_leaving_atom": 87}, {"atoms": "Si2–F3", "group": "F", "length_ang": 1.672, "bond_order": 0.56, "charge": -0.63, "hydrogen_bonds_accepted": 0, "angle_from_the_leaving_atom": 176}, {"atoms": "Si2–F4", "group": "F", "length_ang": 1.625, "bond_order": 0.61, "charge": -0.59, "hydrogen_bonds_accepted": 0, "angle_from_the_leaving_atom": 88}, {"atoms": "Si2–O13", "group": "OH", "length_ang": 1.651, "bond_order": 0.71, "charge": -0.87, "hydrogen_bonds_accepted": 2, "angle_from_the_leaving_atom": 90}], "other_changing_bonds": [{"atoms": "O5–H34", "length_ang": 1.187, "bond_order": 0.41}, {"atoms": "O16–H34", "length_ang": 1.216, "bond_order": 0.4}, {"atoms": "O17–H35", "length_ang": 1.056, "bond_order": 0.6}, {"atoms": "O19–H35", "length_ang": 1.444, "bond_order": 0.23}]}, {"point": "intermediate 3", "what": "an adduct", "molecules": "Si₅H₁₁O₅F₃ + H₃PO₄ + 3 H₂O", "free_energy_at_25_C_kJ_per_mol": {"ωB97M-V": 28.6, "PBE0-D3(BJ)": 30.1, "r²SCAN-D4": 22.6, "LC-ωPBE-D3(BJ)": 24.1, "ωB97M-V in C-PCM": 33.9}, "energy_without_thermal_terms_by_ωB97M-V_kJ_per_mol": -40.5, "centre": "Si2", "centre's_charge": 2.02, "centre's_neighbours": [{"atoms": "Si2–O5", "group": "OH(Si), which leaves", "length_ang": 1.875, "bond_order": 0.41, "charge": -0.86, "hydrogen_bonds_accepted": 0}, {"atoms": "Si2–F1", "group": "F", "length_ang": 1.632, "bond_order": 0.58, "charge": -0.57, "hydrogen_bonds_accepted": 0, "angle_from_the_leaving_atom": 85}, {"atoms": "Si2–F3", "group": "F", "length_ang": 1.662, "bond_order": 0.57, "charge": -0.62, "hydrogen_bonds_accepted": 0, "angle_from_the_leaving_atom": 175}, {"atoms": "Si2–F4", "group": "F", "length_ang": 1.619, "bond_order": 0.62, "charge": -0.59, "hydrogen_bonds_accepted": 0, "angle_from_the_leaving_atom": 87}, {"atoms": "Si2–O13", "group": "OH", "length_ang": 1.644, "bond_order": 0.72, "charge": -0.88, "hydrogen_bonds_accepted": 2, "angle_from_the_leaving_atom": 89}], "imaginary_modes_counted_as_real_per_cm": ["126i"]}, {"point": "saddle 3", "what": "Between the two ends of its descents, Si2–O5 breaks.", "unstable_mode_per_cm": "125i", "that_mode_mostly_changes": ["Si2–O5"], "free_energy_at_25_C_kJ_per_mol": {"ωB97M-V": 31.2, "PBE0-D3(BJ)": 34.2, "r²SCAN-D4": 27.9, "LC-ωPBE-D3(BJ)": 30.0, "ωB97M-V in C-PCM": 39.7}, "energy_without_thermal_terms_by_ωB97M-V_kJ_per_mol": -39.5, "centre": "Si2", "centre's_charge": 2.06, "centre's_neighbours": [{"atoms": "Si2–O5", "group": "OH(Si), which leaves", "length_ang": 2.194, "bond_order": 0.24, "charge": -0.87, "hydrogen_bonds_accepted": 0}, {"atoms": "Si2–F1", "group": "F", "length_ang": 1.602, "bond_order": 0.64, "charge": -0.58, "hydrogen_bonds_accepted": 0, "angle_from_the_leaving_atom": 81}, {"atoms": "Si2–F3", "group": "F", "length_ang": 1.607, "bond_order": 0.62, "charge": -0.56, "hydrogen_bonds_accepted": 0, "angle_from_the_leaving_atom": 80}, {"atoms": "Si2–F4", "group": "F", "length_ang": 1.627, "bond_order": 0.6, "charge": -0.6, "hydrogen_bonds_accepted": 0, "angle_from_the_leaving_atom": 175}, {"atoms": "Si2–O13", "group": "OH", "length_ang": 1.615, "bond_order": 0.79, "charge": -0.89, "hydrogen_bonds_accepted": 1, "angle_from_the_leaving_atom": 87}], "other_imaginary_modes_counted_as_real_per_cm": ["35i"]}, {"point": "the products' complex", "molecules": "Si₄H₁₀O₄ + SiHOF₃ + H₃PO₄ + 3 H₂O", "free_energy_at_25_C_kJ_per_mol": {"ωB97M-V": 28.6, "PBE0-D3(BJ)": 29.7, "r²SCAN-D4": 21.7, "LC-ωPBE-D3(BJ)": 30.2, "ωB97M-V in C-PCM": 37.8}, "energy_without_thermal_terms_by_ωB97M-V_kJ_per_mol": -42.4, "centre": "Si2", "centre's_charge": 2.1, "centre's_neighbours": [{"atoms": "Si2–O5", "group": "OH(Si), which leaves", "length_ang": 2.785, "bond_order": 0.07, "charge": -0.89, "hydrogen_bonds_accepted": 0}, {"atoms": "Si2–F1", "group": "F", "length_ang": 1.589, "bond_order": 0.65, "charge": -0.57, "hydrogen_bonds_accepted": 0}, {"atoms": "Si2–F3", "group": "F", "length_ang": 1.591, "bond_order": 0.64, "charge": -0.56, "hydrogen_bonds_accepted": 0}, {"atoms": "Si2–F4", "group": "F", "length_ang": 1.599, "bond_order": 0.64, "charge": -0.58, "hydrogen_bonds_accepted": 0}, {"atoms": "Si2–O13", "group": "OH", "length_ang": 1.585, "bond_order": 0.85, "charge": -0.92, "hydrogen_bonds_accepted": 1}]}], "barrier": {"at_25_C_kJ_per_mol": {"ωB97M-V": 31.2, "PBE0-D3(BJ)": 34.2, "r²SCAN-D4": 33.6, "LC-ωPBE-D3(BJ)": 34.0, "ωB97M-V in C-PCM": 39.8}, "range_over_the_methods_kJ_per_mol": 8.6, "that_range_as_percent_of_ωB97M-V's_barrier": 28, "by_ωB97M-V_it_runs": "from the separate reactants to saddle 3", "its_parts_by_ωB97M-V_kJ_per_mol": {"energy_in_a_vacuum": -63.9, "the_continuum": 24.4, "zero_point_energy": 7.2, "thermal_enthalpy": -2.0, "minus_T_times_entropy": 65.4}, "the_same_rise_by_the_structures'_B3LYP-D4_kJ_per_mol": 26.3}, "rates": [{"celsius": 25, "barrier_by_ωB97M-V_kJ_per_mol": 31.2, "log10_of_the_rate_per_second_with_1_mol_per_L_of_etchant": {"ωB97M-V": 7.3, "PBE0-D3(BJ)": 6.8, "r²SCAN-D4": 6.9, "LC-ωPBE-D3(BJ)": 6.8, "ωB97M-V in C-PCM": 5.8}, "log10_of_the_dilute_rate_constant_from_the_separate_reactants_by_ωB97M-V_L_per_mol_s": 7.3}, {"celsius": 80, "barrier_by_ωB97M-V_kJ_per_mol": 43.4, "log10_of_the_rate_per_second_with_1_mol_per_L_of_etchant": {"ωB97M-V": 6.4, "PBE0-D3(BJ)": 6.0, "r²SCAN-D4": 6.9, "LC-ωPBE-D3(BJ)": 6.6, "ωB97M-V in C-PCM": 5.2}}, {"celsius": 160, "barrier_by_ωB97M-V_kJ_per_mol": 61.1, "log10_of_the_rate_per_second_with_1_mol_per_L_of_etchant": {"ωB97M-V": 5.6, "PBE0-D3(BJ)": 5.2, "r²SCAN-D4": 6.0, "LC-ωPBE-D3(BJ)": 5.7, "ωB97M-V in C-PCM": 4.6}}], "another_path": {"mechanism": "associative: the centre takes a new group, and the bond breaks afterwards", "points": ["the reactants' complex", "held point 1", "intermediate 1", "saddle 1", "intermediate 2", {"point": "saddle 4", "what": "Between the two ends of its descents, Si2–O5 breaks and H33 moves from O14 to O5.", "unstable_mode_per_cm": "126i", "that_mode_mostly_changes": ["Si2–O5"], "free_energy_at_25_C_kJ_per_mol": {"ωB97M-V": 44.1, "PBE0-D3(BJ)": 45.1, "r²SCAN-D4": 38.2, "LC-ωPBE-D3(BJ)": 42.0, "ωB97M-V in C-PCM": 57.3}, "energy_without_thermal_terms_by_ωB97M-V_kJ_per_mol": -30.2, "centre": "Si2", "centre's_charge": 2.05, "centre's_neighbours": [{"atoms": "Si2–O5", "group": "OH(Si), which leaves", "length_ang": 2.201, "bond_order": 0.24, "charge": -0.88, "hydrogen_bonds_accepted": 0}, {"atoms": "Si2–F1", "group": "F", "length_ang": 1.614, "bond_order": 0.6, "charge": -0.56, "hydrogen_bonds_accepted": 0, "angle_from_the_leaving_atom": 80}, {"atoms": "Si2–F3", "group": "F", "length_ang": 1.631, "bond_order": 0.59, "charge": -0.61, "hydrogen_bonds_accepted": 0, "angle_from_the_leaving_atom": 174}, {"atoms": "Si2–F4", "group": "F", "length_ang": 1.604, "bond_order": 0.63, "charge": -0.58, "hydrogen_bonds_accepted": 0, "angle_from_the_leaving_atom": 81}, {"atoms": "Si2–O13", "group": "OH", "length_ang": 1.602, "bond_order": 0.83, "charge": -0.92, "hydrogen_bonds_accepted": 0, "angle_from_the_leaving_atom": 88}], "other_changing_bonds": [{"atoms": "O5–H33", "length_ang": 1.03, "bond_order": 0.63}, {"atoms": "O14–H33", "length_ang": 1.508, "bond_order": 0.19}]}, "the products' complex"], "barrier_at_25_C_kJ_per_mol": {"ωB97M-V": 44.1, "PBE0-D3(BJ)": 45.1, "r²SCAN-D4": 43.8, "LC-ωPBE-D3(BJ)": 45.8, "ωB97M-V in C-PCM": 57.3}}, "other_minima": [{"point": "intermediate 4", "what": "an adduct", "molecules": "Si₅H₁₄PO₉F₃ + 3 H₂O", "free_energy_at_25_C_kJ_per_mol": {"ωB97M-V": 5.0, "PBE0-D3(BJ)": 17.0, "r²SCAN-D4": 6.2, "LC-ωPBE-D3(BJ)": 2.9, "ωB97M-V in C-PCM": 13.1}, "energy_without_thermal_terms_by_ωB97M-V_kJ_per_mol": -75.9, "centre": "Si2", "centre's_charge": 1.95, "centre's_neighbours": [{"atoms": "Si2–O5", "group": "O(Si), which leaves", "length_ang": 1.701, "bond_order": 0.57, "charge": -1.03, "hydrogen_bonds_accepted": 0}, {"atoms": "Si2–F1", "group": "F", "length_ang": 1.679, "bond_order": 0.53, "charge": -0.62, "hydrogen_bonds_accepted": 0, "angle_from_the_leaving_atom": 94}, {"atoms": "Si2–F3", "group": "F", "length_ang": 1.701, "bond_order": 0.5, "charge": -0.6, "hydrogen_bonds_accepted": 1, "angle_from_the_leaving_atom": 94}, {"atoms": "Si2–F4", "group": "F", "length_ang": 1.675, "bond_order": 0.53, "charge": -0.64, "hydrogen_bonds_accepted": 0, "angle_from_the_leaving_atom": 172}, {"atoms": "Si2–O13", "group": "OH₂", "length_ang": 1.883, "bond_order": 0.41, "charge": -0.7, "hydrogen_bonds_accepted": 0, "angle_from_the_leaving_atom": 88}, {"atoms": "Si2–O18", "group": "O(P)", "length_ang": 1.851, "bond_order": 0.44, "charge": -0.96, "hydrogen_bonds_accepted": 0, "angle_from_the_leaving_atom": 89}]}, {"point": "intermediate 5", "what": "an adduct", "molecules": "Si₅H₁₃O₆F₃ + H₃PO₄ + 2 H₂O", "free_energy_at_25_C_kJ_per_mol": {"ωB97M-V": 11.0, "PBE0-D3(BJ)": 20.5, "r²SCAN-D4": 8.7, "LC-ωPBE-D3(BJ)": 9.3, "ωB97M-V in C-PCM": 21.4}, "energy_without_thermal_terms_by_ωB97M-V_kJ_per_mol": -82.4, "centre": "Si2", "centre's_charge": 1.96, "centre's_neighbours": [{"atoms": "Si2–O5", "group": "O(Si), which leaves", "length_ang": 1.734, "bond_order": 0.55, "charge": -1.0, "hydrogen_bonds_accepted": 1}, {"atoms": "Si2–F1", "group": "F", "length_ang": 1.665, "bond_order": 0.55, "charge": -0.63, "hydrogen_bonds_accepted": 0, "angle_from_the_leaving_atom": 94}, {"atoms": "Si2–F3", "group": "F", "length_ang": 1.674, "bond_order": 0.53, "charge": -0.6, "hydrogen_bonds_accepted": 0, "angle_from_the_leaving_atom": 93}, {"atoms": "Si2–F4", "group": "F", "length_ang": 1.677, "bond_order": 0.54, "charge": -0.63, "hydrogen_bonds_accepted": 0, "angle_from_the_leaving_atom": 171}, {"atoms": "Si2–O13", "group": "OH₂", "length_ang": 1.896, "bond_order": 0.4, "charge": -0.68, "hydrogen_bonds_accepted": 0, "angle_from_the_leaving_atom": 87}, {"atoms": "Si2–O21", "group": "OH₂", "length_ang": 1.879, "bond_order": 0.41, "charge": -0.68, "hydrogen_bonds_accepted": 0, "angle_from_the_leaving_atom": 88}]}], "ways_into_side_wells": [{"from": "intermediate 1", "to": "intermediate 5", "point": "saddle 5", "what": "Between the two ends of its descents, Si2–O13 forms and H36 moves from O19 to O18.", "unstable_mode_per_cm": "58i", "that_mode_mostly_changes": ["Si2–O13"], "free_energy_at_25_C_kJ_per_mol": {"ωB97M-V": 41.5, "PBE0-D3(BJ)": 43.1, "r²SCAN-D4": 33.5, "LC-ωPBE-D3(BJ)": 37.3, "ωB97M-V in C-PCM": 50.6}, "energy_without_thermal_terms_by_ωB97M-V_kJ_per_mol": -34.4, "centre": "Si2", "centre's_charge": 2.02, "centre's_neighbours": [{"atoms": "Si2–O5", "group": "O(Si), which leaves", "length_ang": 1.654, "bond_order": 0.66, "charge": -1.01, "hydrogen_bonds_accepted": 0}, {"atoms": "Si2–F1", "group": "F", "length_ang": 1.671, "bond_order": 0.55, "charge": -0.6, "hydrogen_bonds_accepted": 0, "angle_from_the_leaving_atom": 93}, {"atoms": "Si2–F3", "group": "F", "length_ang": 1.634, "bond_order": 0.6, "charge": -0.59, "hydrogen_bonds_accepted": 0, "angle_from_the_leaving_atom": 143}, {"atoms": "Si2–F4", "group": "F", "length_ang": 1.622, "bond_order": 0.6, "charge": -0.59, "hydrogen_bonds_accepted": 0, "angle_from_the_leaving_atom": 110}, {"atoms": "Si2–O13", "group": "OH₂", "length_ang": 3.005, "bond_order": 0.05, "charge": -0.7, "hydrogen_bonds_accepted": 1, "angle_from_the_leaving_atom": 73}, {"atoms": "Si2–O21", "group": "OH₂", "length_ang": 1.836, "bond_order": 0.45, "charge": -0.7, "hydrogen_bonds_accepted": 0, "angle_from_the_leaving_atom": 86}], "other_changing_bonds": [{"atoms": "O18–H36", "length_ang": 1.42, "bond_order": 0.24}, {"atoms": "O19–H36", "length_ang": 1.06, "bond_order": 0.58}]}, {"from": "intermediate 1", "to": "intermediate 4", "point": "saddle 6", "what": "Between the two ends of its descents, Si2–O18 forms.", "unstable_mode_per_cm": "48i", "that_mode_mostly_changes": ["Si2–O18"], "free_energy_at_25_C_kJ_per_mol": {"ωB97M-V": 34.2, "PBE0-D3(BJ)": 42.2, "r²SCAN-D4": 31.6, "LC-ωPBE-D3(BJ)": 34.9, "ωB97M-V in C-PCM": 38.8}, "energy_without_thermal_terms_by_ωB97M-V_kJ_per_mol": -45.4, "centre": "Si2", "centre's_charge": 2.02, "centre's_neighbours": [{"atoms": "Si2–O5", "group": "O(Si), which leaves", "length_ang": 1.65, "bond_order": 0.66, "charge": -1.02, "hydrogen_bonds_accepted": 0}, {"atoms": "Si2–F1", "group": "F", "length_ang": 1.621, "bond_order": 0.6, "charge": -0.59, "hydrogen_bonds_accepted": 0, "angle_from_the_leaving_atom": 107}, {"atoms": "Si2–F3", "group": "F", "length_ang": 1.683, "bond_order": 0.54, "charge": -0.59, "hydrogen_bonds_accepted": 1, "angle_from_the_leaving_atom": 92}, {"atoms": "Si2–F4", "group": "F", "length_ang": 1.636, "bond_order": 0.6, "charge": -0.6, "hydrogen_bonds_accepted": 0, "angle_from_the_leaving_atom": 149}, {"atoms": "Si2–O13", "group": "OH₂", "length_ang": 1.83, "bond_order": 0.47, "charge": -0.71, "hydrogen_bonds_accepted": 0, "angle_from_the_leaving_atom": 88}, {"atoms": "Si2–O18", "group": "O(P)", "length_ang": 2.9, "bond_order": 0.06, "charge": -1.02, "hydrogen_bonds_accepted": 1, "angle_from_the_leaving_atom": 77}]}], "net_reaction": {"about": "That bond's reaction with the neutral reagent, between separate molecules in the continuum with no explicit water, each at 1 mol/L but for water, which is pure. Against eight measured equilibria, ωB97M-V's net reactions are 28 kJ/mol (109%) too favourable for the four in which HF replaces a borate's OH, and 6 (47%) off on average for the rest.", "smiles": "F[Si](F)(F)O[Si](O[SiH3])(O[SiH3])O[SiH3] + O >> O[Si](F)(F)F + O[Si](O[SiH3])(O[SiH3])O[SiH3]", "free_energy_at_25_C_kJ_per_mol": {"ωB97M-V": -4.7, "PBE0-D3(BJ)": -3.5, "r²SCAN-D4": -4.8, "LC-ωPBE-D3(BJ)": -1.3, "CCSD(T)": -3.1, "ωB97M-V in C-PCM": -4.5}, "energy_without_thermal_terms_by_ωB97M-V_kJ_per_mol": 16.9}, "other_saddles_or_held_points": {"about": "These are the structures' own B3LYP-D4 energies, with no thermal terms, above the reactants' complex. None is on the paths above.", "list": [{"between": ["the products' complex", "an adduct"], "is_a_saddle": true, "energy_kJ_per_mol": 35.2, "changing_bonds_ang": ["Si–O 2.70", "O–H 1.40", "O–H 1.08"]}, {"between": ["intermediate 5", "an adduct"], "is_a_saddle": true, "energy_kJ_per_mol": 36.6, "changing_bonds_ang": ["O–H 2.21"]}, {"between": ["the products' complex", "an adduct"], "is_a_saddle": true, "energy_kJ_per_mol": 37.1, "changing_bonds_ang": ["Si–O 3.03", "O–H 1.46", "O–H 1.43", "O–H 1.06", "O–H 1.05"]}]}, "starts_in_the_search": 8577, "doubts": ["Some of these results are doubtful; see the notes after them."], "series": ["SiF₃ bound to another Si through O, in which what changes is the group that leaves", "SiF₃–OSi(OSiH₃)₃ with each etchant"], "structures_ang": {"the separate cluster": ["F -1.234 0.571 3.240", "Si 0.135 0.261 2.510", "F 1.061 1.532 2.694", "F 0.820 -0.930 3.297", "O -0.087 -0.101 0.993", "Si -0.043 -0.088 -0.649", "O -0.627 1.321 -1.163", "Si -1.271 2.797 -0.791", "O 1.485 -0.266 -1.119", "Si 3.072 -0.450 -0.695", "O -0.945 -1.302 -1.184", "Si -1.932 -2.596 -0.898", "H -2.650 2.862 -1.323", "H -0.432 3.845 -1.413", "H -1.283 2.957 0.684", "H 3.536 -1.778 -1.153", "H 3.189 -0.346 0.780", "H 3.858 0.620 -1.348", "H -3.249 -2.328 -1.519", "H -2.084 -2.783 0.564", "H -1.317 -3.797 -1.507"], "the reactants' complex": ["F -0.244 -0.840 -2.931", "Si 0.033 0.699 -2.667", "F -0.582 1.354 -3.997", "F 1.570 1.083 -2.833", "O -0.768 1.405 -1.489", "Si -1.161 1.567 0.090", "O -2.345 2.664 0.145", "Si -3.297 3.695 -0.729", "O -1.697 0.154 0.684", "Si -2.888 -0.972 0.391", "O 0.092 2.041 0.971", "Si 1.052 3.269 1.517", "O 0.193 -3.001 -0.567", "O 2.410 -0.432 1.474", "P 2.402 -0.225 -0.060", "O 2.959 1.248 -0.233", "O 1.063 -0.432 -0.691", "O 3.523 -1.123 -0.681", "O -0.099 -3.443 2.117", "O 2.818 -3.567 -1.076", "O 0.229 -0.818 2.634", "H -2.457 4.762 -1.322", "H -3.986 2.944 -1.804", "H -4.286 4.282 0.201", "H -2.703 -1.531 -0.967", "H -2.750 -2.025 1.416", "H -4.211 -0.314 0.491", "H 1.675 3.972 0.374", "H 0.210 4.222 2.281", "H 2.080 2.688 2.403", "H -0.458 -0.403 2.077", "H -0.068 -3.361 1.133", "H 0.384 -2.034 -0.657", "H 2.981 1.566 -1.153", "H 0.075 -1.796 2.526", "H 3.272 -2.107 -0.826", "H -0.999 -3.743 2.318", "H 3.163 -4.165 -0.394", "H 1.841 -3.522 -0.918", "H 1.481 -0.565 1.956", "H -0.508 -3.200 -1.206"], "held point 1": ["F -0.784 1.114 3.547", "Si 0.185 1.852 2.543", "F -0.565 3.180 2.108", "F 1.451 2.307 3.384", "O 0.600 1.002 1.276", "Si 1.723 0.622 0.145", "O 3.063 1.453 0.497", "Si 4.521 1.437 1.275", "O 2.044 -0.946 0.167", "Si 1.859 -2.528 -0.261", "O 1.131 1.122 -1.277", "Si 1.362 1.014 -2.918", "O -1.756 1.970 -0.920", "O -2.361 0.370 0.997", "P -1.911 -1.126 0.836", "O -3.220 -1.951 0.519", "O -1.257 -1.690 2.036", "O -0.967 -1.204 -0.420", "O -4.591 -1.053 -1.587", "O 1.147 -1.268 3.376", "O -2.160 -0.215 -2.551", "H 4.930 2.843 1.486", "H 4.385 0.742 2.577", "H 5.518 0.737 0.433", "H 3.208 -3.141 -0.204", "H 1.336 -2.631 -1.640", "H 0.970 -3.220 0.694", "H 1.183 -0.390 -3.348", "H 2.729 1.476 -3.251", "H 0.351 1.884 -3.555", "H -0.785 2.023 -0.916", "H -1.951 1.363 -1.669", "H -2.114 1.026 0.248", "H -3.769 -1.617 -0.250", "H -5.123 -1.728 -2.040", "H -1.927 -0.455 -3.460", "H -5.210 -0.334 -1.381", "H 0.881 -1.258 4.306", "H 0.307 -1.396 2.881", "H -3.084 -0.524 -2.398", "H -1.350 -0.861 -1.286"], "intermediate 1": ["F 2.756 -1.314 -2.063", "Si 1.309 -0.622 -1.823", "F 0.540 0.157 -3.035", "F 0.527 -2.053 -2.219", "O 0.672 -0.549 -0.315", "Si -0.434 -1.371 0.545", "O 0.134 -2.834 0.932", "Si 1.108 -4.092 0.496", "O -1.837 -1.502 -0.246", "Si -2.693 -2.379 -1.352", "O -0.684 -0.523 1.911", "Si -1.958 0.063 2.807", "O 2.220 0.937 -1.541", "O -1.162 4.468 -0.226", "P -0.347 3.118 -0.062", "O 0.728 2.980 -1.085", "O 0.151 3.162 1.417", "O -1.445 2.015 -0.121", "O 3.658 0.739 0.584", "O -2.020 1.336 -2.538", "O 1.563 1.176 2.325", "H 2.398 -3.574 -0.016", "H 1.338 -4.914 1.706", "H 0.442 -4.907 -0.545", "H -4.090 -2.466 -0.871", "H -2.661 -1.684 -2.659", "H -2.117 -3.737 -1.481", "H -1.538 1.360 3.378", "H -2.249 -0.899 3.895", "H -3.150 0.226 1.948", "H 4.325 1.432 0.703", "H -1.703 1.708 -1.060", "H -0.621 5.273 -0.307", "H 1.629 1.747 -1.374", "H 0.733 2.399 1.748", "H 2.976 0.900 1.280", "H 2.854 0.891 -0.741", "H -1.256 0.849 -2.895", "H -2.781 0.746 -2.655", "H 1.784 1.290 3.263", "H 0.902 0.452 2.292"], "saddle 1": ["F 2.240 -1.614 -1.366", "Si 1.138 -0.567 -2.104", "F 0.133 0.537 -2.944", "F 1.465 -1.274 -3.540", "O -0.142 -1.113 -1.223", "Si -0.641 -1.733 0.177", "O 0.403 -2.772 0.821", "Si 1.901 -3.387 1.118", "O -2.066 -2.467 -0.065", "Si -3.231 -2.721 -1.210", "O -0.887 -0.524 1.262", "Si -2.244 0.092 2.015", "O 2.033 0.732 -1.500", "O -0.122 4.974 0.132", "P 0.205 3.423 0.044", "O 0.955 3.078 -1.196", "O 0.977 3.259 1.393", "O -1.124 2.624 0.208", "O 3.377 0.517 0.493", "O -2.126 1.495 -1.838", "O 1.383 0.793 2.169", "H 2.867 -2.302 1.400", "H 1.778 -4.250 2.317", "H 2.356 -4.208 -0.025", "H -4.382 -3.362 -0.538", "H -3.640 -1.420 -1.795", "H -2.703 -3.604 -2.276", "H -1.793 1.202 2.876", "H -2.856 -0.976 2.841", "H -3.219 0.553 1.004", "H 2.768 0.596 -0.495", "H -1.526 2.173 -0.629", "H -0.478 5.355 -0.689", "H 1.603 1.644 -1.472", "H 1.120 2.313 1.716", "H 2.683 0.553 1.222", "H 3.785 -0.365 0.541", "H -1.366 1.062 -2.286", "H -2.717 0.772 -1.572", "H 1.493 0.649 3.123", "H 0.600 0.262 1.893"], "intermediate 2": ["F -0.369 -0.768 3.043", "Si -1.414 -1.094 1.724", "F -2.538 -1.418 0.482", "F -2.072 -2.315 2.586", "O -0.141 -1.410 0.716", "Si 1.439 -1.041 0.762", "O 1.675 0.525 1.180", "Si 1.705 1.475 2.545", "O 2.087 -1.245 -0.698", "Si 1.986 -1.435 -2.328", "O 2.224 -1.990 1.812", "Si 2.076 -2.942 3.151", "O -2.021 0.475 1.806", "O -2.226 2.017 -0.226", "P -1.110 2.142 -1.293", "O -0.010 3.116 -0.861", "O -1.798 2.719 -2.555", "O -0.446 0.772 -1.570", "O -2.132 -1.047 -2.130", "O 2.342 2.324 -0.882", "O -3.437 1.019 -3.518", "H 2.656 2.574 2.263", "H 2.168 0.690 3.709", "H 0.363 2.043 2.794", "H 0.646 -1.939 -2.706", "H 2.250 -0.136 -2.990", "H 3.019 -2.415 -2.734", "H 0.799 -3.690 3.108", "H 2.139 -2.113 4.376", "H 3.211 -3.893 3.139", "H -1.644 1.009 2.523", "H -2.364 -1.323 -1.214", "H -2.107 1.392 0.579", "H 1.004 2.793 -0.908", "H -2.512 2.089 -2.970", "H -1.756 -1.830 -2.565", "H 2.586 1.956 -1.747", "H -1.082 0.005 -1.835", "H 2.294 1.560 -0.269", "H -3.138 0.194 -3.072", "H -4.354 1.153 -3.229"], "saddle 2": ["F 1.798 -0.197 -2.070", "Si 0.331 0.533 -2.016", "F 0.193 0.381 -3.675", "F 0.236 2.152 -2.117", "O 0.618 0.733 -0.221", "Si 1.814 0.095 0.733", "O 1.831 -1.512 0.599", "Si 1.959 -2.877 -0.317", "O 1.454 0.515 2.244", "Si 1.105 0.100 3.801", "O 3.240 0.736 0.338", "Si 4.359 1.107 -0.816", "O -1.038 -0.329 -1.689", "O -2.231 2.620 3.057", "P -2.074 1.698 1.795", "O -0.959 2.169 0.884", "O -1.834 0.264 2.324", "O -3.466 1.844 1.131", "O -1.516 -1.581 0.667", "O -3.485 1.026 -1.265", "O -2.308 -1.701 -3.574", "H 0.838 -2.950 -1.281", "H 1.903 -4.033 0.606", "H 3.250 -2.875 -1.043", "H 0.425 -1.213 3.845", "H 0.244 1.157 4.377", "H 2.374 0.025 4.564", "H 3.782 2.064 -1.788", "H 5.509 1.731 -0.123", "H 4.802 -0.122 -1.512", "H -1.337 -1.161 -0.213", "H -1.461 -0.816 -2.453", "H -1.466 2.649 3.660", "H -0.169 1.426 0.335", "H -1.704 -0.514 1.622", "H -2.640 -1.138 -4.291", "H -2.341 -2.079 0.556", "H -2.624 0.566 -1.388", "H -4.161 0.347 -1.414", "H -1.739 -2.350 -4.017", "H -3.513 1.512 0.146"], "intermediate 3": ["F 1.794 -0.188 -2.084", "Si 0.331 0.535 -2.065", "F 0.199 0.389 -3.715", "F 0.254 2.151 -2.130", "O 0.630 0.730 -0.224", "Si 1.835 0.077 0.734", "O 1.838 -1.522 0.567", "Si 1.964 -2.890 -0.348", "O 1.467 0.490 2.240", "Si 1.103 0.132 3.809", "O 3.250 0.727 0.327", "Si 4.383 1.098 -0.816", "O -1.032 -0.313 -1.711", "O -2.295 2.600 3.104", "P -2.102 1.702 1.823", "O -0.993 2.170 0.928", "O -1.874 0.259 2.362", "O -3.505 1.829 1.162", "O -1.497 -1.578 0.666", "O -3.488 1.053 -1.268", "O -2.324 -1.685 -3.562", "H 0.844 -2.957 -1.312", "H 1.906 -4.044 0.576", "H 3.256 -2.886 -1.073", "H 0.410 -1.173 3.889", "H 0.250 1.217 4.342", "H 2.368 0.071 4.579", "H 3.816 2.063 -1.786", "H 5.530 1.710 -0.109", "H 4.819 -0.133 -1.514", "H -1.326 -1.155 -0.212", "H -1.472 -0.806 -2.465", "H -1.534 2.632 3.711", "H -0.086 1.343 0.282", "H -1.716 -0.492 1.660", "H -2.583 -1.150 -4.329", "H -2.308 -2.096 0.549", "H -2.627 0.595 -1.390", "H -4.162 0.377 -1.443", "H -1.785 -2.402 -3.934", "H -3.538 1.520 0.178"], "saddle 3": ["F -0.783 1.490 3.203", "Si -1.833 0.873 2.162", "F -2.169 -0.684 2.367", "F -3.174 1.459 2.873", "O 0.009 -0.011 1.360", "Si 0.331 -1.569 0.922", "O -0.696 -2.091 -0.193", "Si -1.867 -2.019 -1.348", "O 1.837 -1.594 0.292", "Si 3.405 -1.500 0.858", "O 0.281 -2.507 2.229", "Si -0.265 -2.855 3.748", "O -2.020 1.568 0.715", "O 1.439 1.664 0.063", "P 0.914 1.898 -1.315", "O 1.854 1.462 -2.479", "O 0.635 3.401 -1.645", "O -0.439 1.092 -1.443", "O 1.996 -1.106 -2.554", "O -1.691 1.134 -3.677", "O -1.147 4.279 0.034", "H -2.814 -0.926 -1.034", "H -1.243 -1.792 -2.670", "H -2.579 -3.317 -1.347", "H 3.439 -0.636 2.060", "H 3.878 -2.861 1.195", "H 4.222 -0.922 -0.229", "H -0.279 -1.624 4.571", "H -1.625 -3.434 3.669", "H 0.669 -3.843 4.333", "H 1.977 0.446 -2.544", "H -1.475 1.303 -0.063", "H 0.612 0.687 0.927", "H -0.919 1.127 -2.347", "H -0.032 3.820 -0.995", "H 1.893 -1.381 -1.620", "H 2.851 -1.470 -2.834", "H -0.754 4.721 0.803", "H -1.452 1.903 -4.220", "H -1.445 0.362 -4.213", "H -1.543 3.457 0.387"], "the products' complex": ["F -1.604 1.190 2.704", "Si -2.484 0.703 1.474", "F -2.582 -0.885 1.498", "F -3.956 1.172 1.884", "O 0.080 -0.309 1.079", "Si 0.280 -1.799 0.450", "O -0.701 -2.120 -0.779", "Si -1.752 -1.984 -2.031", "O 1.818 -1.954 -0.098", "Si 3.340 -2.155 0.553", "O 0.027 -2.865 1.641", "Si -0.749 -3.233 3.049", "O -2.179 1.385 0.077", "O 1.452 1.698 -0.213", "P 0.814 1.749 -1.658", "O 1.911 1.292 -2.657", "O 0.596 3.262 -2.018", "O -0.431 0.924 -1.713", "O 2.118 -1.247 -2.855", "O 0.811 3.612 1.333", "O -1.314 4.077 -0.362", "H -1.013 -1.681 -3.278", "H -2.435 -3.292 -2.179", "H -2.762 -0.939 -1.757", "H 3.476 -1.305 1.759", "H 3.535 -3.578 0.912", "H 4.308 -1.746 -0.485", "H -0.844 -2.028 3.906", "H -2.106 -3.747 2.751", "H 0.043 -4.279 3.734", "H 1.997 0.270 -2.765", "H -1.459 1.130 -0.602", "H 0.611 0.419 0.687", "H 0.523 3.272 2.195", "H -0.147 3.681 -1.483", "H 1.397 -1.603 -3.398", "H 1.955 -1.591 -1.951", "H -1.930 4.809 -0.521", "H 1.223 2.479 0.432", "H -0.007 3.938 0.891", "H -1.859 3.278 -0.206"], "saddle 4": ["F -2.426 -1.606 1.644", "Si -3.114 -0.340 0.916", "F -4.611 -0.983 0.842", "F -3.476 0.869 1.906", "O -1.086 0.448 1.251", "Si 0.242 -0.446 1.625", "O 0.437 -1.657 0.584", "Si -0.052 -3.089 -0.073", "O 1.552 0.517 1.486", "Si 2.193 1.876 2.213", "O 0.123 -0.982 3.141", "Si -0.795 -1.531 4.398", "O -2.885 -0.075 -0.647", "O -0.570 2.623 0.055", "P -0.289 2.373 -1.403", "O 1.244 2.483 -1.773", "O -0.817 3.591 -2.290", "O -0.856 1.052 -1.902", "O 2.601 0.257 -1.119", "O 0.682 -0.835 -2.524", "O 1.201 -0.804 -5.048", "H 1.067 -3.619 -0.881", "H -0.379 -4.040 1.015", "H -1.242 -2.876 -0.925", "H 1.124 2.588 2.950", "H 3.257 1.449 3.148", "H 2.759 2.727 1.147", "H -2.002 -0.686 4.548", "H -1.186 -2.938 4.154", "H 0.036 -1.445 5.619", "H 1.800 1.691 -1.530", "H -2.075 0.349 -1.048", "H -0.915 1.364 0.811", "H 0.004 -0.075 -2.305", "H -1.722 3.874 -2.073", "H 3.558 0.162 -1.243", "H 2.425 0.171 -0.159", "H 1.326 0.101 -5.380", "H 1.515 -0.562 -2.031", "H 0.881 -0.813 -3.525", "H 0.471 -1.165 -5.577"], "intermediate 4": ["F 2.701 -0.976 -0.266", "Si 1.657 0.107 -1.012", "F 1.262 -1.003 -2.240", "F 2.907 0.748 -1.925", "O 0.336 -0.331 -0.035", "Si -0.349 -1.365 0.957", "O 0.702 -2.017 2.008", "Si 2.182 -1.933 2.726", "O -1.135 -2.562 0.197", "Si -1.042 -3.999 -0.601", "O -1.477 -0.528 1.813", "Si -3.120 -0.569 2.043", "O 2.093 1.413 0.272", "O -0.976 2.782 -0.347", "P -0.813 1.928 -1.630", "O -1.143 2.914 -2.813", "O -1.937 0.876 -1.678", "O 0.577 1.369 -1.829", "O -0.077 1.894 1.895", "O 2.539 3.806 -0.712", "O -1.356 -1.286 -2.820", "H 3.135 -2.832 2.037", "H 2.690 -0.543 2.727", "H 2.014 -2.390 4.127", "H -2.327 -4.222 -1.300", "H 0.073 -3.977 -1.577", "H -0.812 -5.089 0.378", "H -3.497 -1.814 2.753", "H -3.816 -0.509 0.738", "H -3.466 0.613 2.863", "H 2.292 2.330 -0.095", "H 1.399 1.535 0.965", "H -0.639 2.428 0.550", "H -0.525 3.657 -2.934", "H -1.735 -0.024 -2.175", "H -0.629 1.115 2.119", "H -0.108 2.498 2.653", "H 2.481 4.498 -0.035", "H 1.813 4.002 -1.327", "H -1.493 -1.239 -3.779", "H -0.380 -1.302 -2.692"], "intermediate 5": ["F 1.130 -2.640 1.691", "Si 1.348 -0.990 1.705", "F 2.738 -1.043 0.774", "F 2.218 -1.030 3.138", "O 0.316 -0.721 0.337", "Si 0.745 -0.363 -1.195", "O 1.560 1.022 -1.289", "Si 2.763 2.096 -0.979", "O -0.642 -0.153 -2.032", "Si -1.615 -1.034 -3.048", "O 1.549 -1.576 -1.903", "Si 2.949 -2.441 -1.989", "O 1.541 0.894 1.800", "O -2.246 -1.398 0.342", "P -3.093 -0.257 1.000", "O -4.346 -1.071 1.498", "O -2.322 0.439 2.083", "O -3.646 0.717 -0.077", "O -0.547 2.365 1.355", "O -1.889 2.256 -1.073", "O -0.169 -0.819 2.801", "H 3.187 2.679 -2.275", "H 2.249 3.176 -0.107", "H 3.919 1.432 -0.341", "H -1.635 -2.453 -2.625", "H -2.970 -0.450 -2.976", "H -1.092 -0.932 -4.430", "H 2.969 -3.496 -0.952", "H 2.982 -3.072 -3.330", "H 4.120 -1.546 -1.838", "H 2.013 1.224 2.581", "H 0.734 1.494 1.643", "H -1.256 -1.215 0.350", "H -5.086 -0.537 1.839", "H -1.378 1.596 -1.582", "H -0.563 3.188 1.868", "H -1.272 1.797 1.714", "H -1.326 2.452 -0.288", "H -2.956 1.381 -0.488", "H 0.017 -0.679 3.744", "H -0.997 -0.292 2.553"], "saddle 5": ["F -0.888 2.921 0.455", "Si -1.552 1.543 1.127", "F -3.030 1.993 0.593", "F -1.456 2.046 2.666", "O -0.232 0.623 0.743", "Si 1.334 0.953 0.494", "O 1.628 1.696 -0.905", "Si 1.259 2.917 -1.950", "O 2.092 -0.499 0.447", "Si 3.357 -1.161 -0.418", "O 1.929 1.837 1.708", "Si 1.978 2.141 3.328", "O -1.939 0.595 -1.698", "O 0.516 -2.460 1.518", "P -0.496 -2.899 0.370", "O -0.735 -4.446 0.674", "O -1.842 -2.252 0.581", "O 0.150 -2.714 -0.978", "O 0.034 -0.722 -2.448", "O -3.654 -1.406 -1.273", "O -2.349 -0.038 1.613", "H 2.261 2.866 -3.040", "H -0.094 2.721 -2.514", "H 1.342 4.223 -1.258", "H 3.517 -2.545 0.070", "H 3.045 -1.146 -1.863", "H 4.580 -0.369 -0.157", "H 1.280 1.063 4.067", "H 1.327 3.444 3.594", "H 3.398 2.198 3.743", "H -2.251 1.277 -2.312", "H -0.804 -0.133 -2.171", "H 1.122 -1.732 1.234", "H 0.042 -5.013 0.533", "H -3.751 -2.002 -2.031", "H 0.072 -1.570 -1.815", "H -0.102 -1.030 -3.360", "H -2.672 -0.075 -1.611", "H -3.027 -1.860 -0.660", "H -2.070 -0.951 1.189", "H -3.316 -0.033 1.714"], "saddle 6": ["F 3.237 -0.773 0.496", "Si 2.191 0.064 -0.417", "F 2.026 -1.067 -1.653", "F 3.146 0.950 -1.405", "O 0.682 -0.272 0.162", "Si -0.311 -1.348 0.823", "O 0.501 -2.285 1.867", "Si 1.629 -2.337 3.071", "O -1.047 -2.292 -0.259", "Si -1.108 -3.759 -1.009", "O -1.452 -0.493 1.620", "Si -3.105 -0.424 1.767", "O 2.189 1.550 0.650", "O -1.443 2.535 -0.358", "P -0.959 1.913 -1.712", "O -1.738 2.774 -2.798", "O -1.634 0.517 -1.843", "O 0.515 1.907 -1.903", "O -0.132 1.982 1.862", "O 2.215 3.695 -0.780", "O -0.288 -1.228 -3.143", "H 2.784 -3.142 2.616", "H 2.065 -0.964 3.417", "H 1.011 -2.977 4.256", "H -2.180 -3.708 -2.027", "H 0.195 -4.062 -1.645", "H -1.420 -4.806 -0.006", "H -3.727 -0.318 0.429", "H -3.409 0.777 2.575", "H -3.592 -1.642 2.455", "H 2.324 2.440 0.169", "H 1.365 1.669 1.206", "H -0.907 2.339 0.471", "H -1.450 3.701 -2.869", "H -1.107 -0.181 -2.382", "H -0.597 1.159 2.116", "H -0.227 2.602 2.602", "H 1.760 4.434 -0.346", "H 1.525 3.243 -1.326", "H -0.111 -0.938 -4.051", "H 0.585 -1.236 -2.699"]}, "notes_on_the_results": {"doubts": ["For intermediate 3: a further imaginary mode of 126i cm⁻¹ remained, though it was pushed along that mode and relaxed again."]}, "run_times": ["search by a learned potential (OrbMol-v2) plus a model of solvation (41 atoms): 1,420 s on 32 vCPUs (AMD EPYC).", "convergence of saddles, with the descents to their ends, by B3LYP-D4 in C-PCM water, in PySCF, 9 runs (41 atoms): 474 to 5,267 s each on 32 vCPUs (AMD EPYC).", "relaxation of the lowest candidates by B3LYP-D4 in C-PCM water, in PySCF, 11 runs (41 atoms): 593 to 2,101 s each on 32 vCPUs (AMD EPYC, Intel Xeon).", "vibrations by B3LYP-D4 in C-PCM water, in PySCF, 48 runs (41 atoms): 1,060 to 2,220 s each on 32 vCPUs (AMD EPYC, Intel Xeon).", "def2-TZVPD single points in PySCF, in four functionals in SMD water, and in ωB97M-V also in C-PCM and a vacuum, 18 runs (41 atoms): 1,198 to 1,774 s each on 16 vCPUs (AMD EPYC, Intel Xeon).", "search by a learned potential (OrbMol-v2) plus a model of solvation, 4 runs (18 to 21 atoms): 181 to 636 s each on 16 vCPUs (AMD EPYC, Intel Xeon).", "relaxation of the lowest candidates by B3LYP-D4 in C-PCM water, in PySCF, 4 runs (18 to 21 atoms): 146 to 678 s each on 8 vCPUs (AMD EPYC, Intel Xeon).", "vibrations by B3LYP-D4 in C-PCM water, in PySCF, 4 runs (18 to 21 atoms): 315 to 493 s each on 16 vCPUs (AMD EPYC, Intel Xeon).", "def2-TZVPD single points in PySCF, in four functionals in SMD water, and in ωB97M-V also in C-PCM and a vacuum, 6 runs (3 to 21 atoms): 18 to 788 s each on 4 vCPUs (AMD EPYC, Intel Xeon).", "search by a learned potential (OrbMol-v2) plus a model of solvation, 2 runs (3 to 6 atoms): 10 to 93 s each on 4 vCPUs (AMD EPYC).", "relaxation of the lowest candidates by B3LYP-D4 in C-PCM water, in PySCF, 2 runs (3 to 6 atoms): 16 to 17 s each on 4 vCPUs (AMD EPYC).", "vibrations by B3LYP-D4 in C-PCM water, in PySCF, 2 runs (3 to 6 atoms): 7 to 37 s each on 4 vCPUs (AMD EPYC)."]}